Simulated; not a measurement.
{"formula": "BaMnO3", "space_group": "P-6m2", "property": "relaxed structure and formation energy", "method": {"name": "r²SCAN+U (U = 1.7 eV on Mn)", "program": "dft", "known_error": "On oxides and halides with a U in our tests, it missed measured formation enthalpies by 0.03 eV per atom and volumes by 1% on average. Its competing phases and elements may have used any of our builds. Put on one zero, their energies agreed within 0.13 meV per atom in nine of ten, but about one magnetic run in fifty ended in another state."}, "notes": ["A learned potential took the relaxation's first steps, and DFT finished it. No distortion of lower symmetry was looked for, except any that an order of spins or orbitals brings, so the crystal may be unstable against one.", "The hull is built from a list of measured and predicted phases of these elements, in the same method. Most of those were relaxed by a learned potential and then loosely by DFT, which in a few left the potential's cell as it was.", "The energies of the metals with a U, and of O₂, F₂ and Cl₂, each have a shift that is fitted to measured formation enthalpies.", "A label such as Ba1 counts that element's sites, in the structure's order.", "The formation energy is relative to bcc Ba, Mn's fitted energy and O₂'s fitted energy.", "In our tests on oxides, the gap in r²SCAN with a U missed measured ones by 0.5 eV on average, and was about as often too wide as too narrow.", "r²SCAN+U can choose the wrong magnetic order, or give one to a crystal that really has none."], "structure": {"cell": {"a": 5.67, "c": 14.022}, "sites": [["Ba", "1a", 0, 0, 0], ["Ba", "1d", "1/3", "2/3", 0.5], ["Ba", "2g", 0, 0, 0.3341], ["Ba", "2i", "2/3", "1/3", 0.1648], ["Mn", "2h", "1/3", "2/3", 0.0873], ["Mn", "2h", "1/3", "2/3", 0.2642], ["Mn", "2i", "2/3", "1/3", 0.4095], ["O", "3j", 0.4823, 0.5177, 0], ["O", "3k", 0.8111, 0.1889, 0.5], ["O", "6n", 0.1862, 0.8138, 0.1738], ["O", "6n", 0.5004, 0.4996, 0.3355]], "relaxed_in": "r²SCAN+U (U = 1.7 eV on Mn)", "before_relaxation": {"source": "a calculated one from the Materials Project", "space_group": "P-6m2", "cell": {"a": 5.691, "c": 14.054}, "sites": [["Ba", "1a", 0, 0, 0], ["Ba", "1d", "1/3", "2/3", 0.5], ["Ba", "2g", 0, 0, 0.3326], ["Ba", "2i", "2/3", "1/3", 0.1633], ["Mn", "2h", "1/3", "2/3", 0.088], ["Mn", "2h", "1/3", "2/3", 0.265], ["Mn", "2i", "2/3", "1/3", 0.4097], ["O", "3j", 0.4815, 0.5185, 0], ["O", "3k", 0.8108, 0.1892, 0.5], ["O", "6n", 0.1867, 0.8133, 0.1739], ["O", "6n", 0.5005, 0.4995, 0.3353]]}}, "values": {"formation_energy_eV_per_atom": -2.536, "energy_above_hull_meV_per_atom": 0, "band_gap_eV": 2.32, "gap_is_direct": false, "least_direct_gap_eV": 2.34, "density_g_per_cm3": 6.13, "volume_Å3_per_atom": 13.01, "magnetic_order": "antiferromagnetic", "kind_of_order_is_decided_in_this_method": true, "net_moment_μB_per_formula_unit": 0.0, "dimensions_of_bonding": 3, "is_polar": false, "nearest_neighbours_Å": {"Mn–O": 1.89, "Ba–O": 2.83}, "neighbours": {"Ba1": "12 O (6 at 2.84 and 6 at 3.05 Å) [BaO₁₂ anticuboctahedron]", "Ba2": "12 O (6 at 2.83 and 6 at 2.84 Å) [BaO₁₂ anticuboctahedron]", "Ba3 and Ba4": "12 O at 2.83 to 2.98 Å", "Mn1, Mn2 and Mn3": "6 O at 1.89 to 1.93 Å [MnO₆ octahedron, angles 80 to 97°]", "O1, O2 and O3": "2 Mn at 1.89 to 1.92 Å (80 to 84° apart) and 4 Ba at 2.84 to 3.05 Å", "O4": "2 Mn at 1.92 and 1.93 Å (179° apart) and 4 Ba (3 at 2.83 and 1 at 2.90 Å)"}, "shortest_distances_of_other_pairs_Å": {"Mn–Mn": 2.45, "Ba–Mn": 3.31}, "lowest_mixture_of_other_formulas": [{"formula": "Ba6Mn5O16", "space_group": "Cmce", "share_of_atoms": 0.879, "formation_energy_eV_per_atom": -2.586, "structure_is_from": "the Materials Project"}, {"formula": "BaMn8O16", "space_group": "P-1", "share_of_atoms": 0.116, "formation_energy_eV_per_atom": -2.064, "structure_is_by_analogy": true}, {"formula": "O2", "share_of_atoms": 0.005}], "energy_above_that_mixture_meV_per_atom": -23}, "measured": ["Measured on BaMnO3 (β, hexagonal, P63/mmc): density 6.07 g/cm³ (pycnometry).", "Measured on BaMnO3 (β, hexagonal, P63/mmc): density 6.11 g/cm³ (X-ray density).", "Measured on BaMnO3 (P63/mmc): volume 13.54 Å³/atom (diffraction)."], "notes_on_the_results": {"notes": ["Through their 12 O, Ba1 and Ba3 each share faces with 8 Ba and 6 Mn, and corners with 6 Ba and 6 Mn. Through its 12 O, Ba2 shares faces with 6 Ba and 8 Mn, and corners with 12 Ba. Through its 12 O, Ba4 shares faces with 7 Ba and 7 Mn, and corners with 9 Ba and 3 Mn. Through its 6 O, Mn1 shares faces with 6 Ba and 2 Mn, and corners with 6 Ba. Through their 6 O, Mn2 and Mn3 each share faces with 7 Ba and 1 Mn, and corners with 3 Ba and 3 Mn (Mn–O–Mn 179°).", "Another structure of this formula, a measured one (COD 4002228) in space group P6_3/mmc, lies 3 meV per atom below the crystal, which counts as a tie, and its volume is about 5% larger.", "Occupations of the d shells' natural orbitals, out of 1 for each spin, with U = 1.7 eV on Mn: Mn1, majority 0.99 × 2, 0.98, 0.49 × 2 and minority 0.34 × 2, 0.15, 0.14 × 2; Mn2, majority 0.99 × 3, 0.48 × 2 and minority 0.32 × 2, 0.16, 0.15 × 2; Mn3, majority 0.99 × 3, 0.48 × 2 and minority 0.32 × 2, 0.15 × 3.", "The band gap is indirect, from Γ to H. The least direct gap lies at Γ."]}, "run_times": {"relaxation_and_ground_state": ["The learned potential PET-OMat, first guess at the structure, which DFT may not use (30 atoms): 10 s on 4 vCPUs (AMD EPYC).", "r²SCAN+U single point, 23 runs (30 atoms, 32 k-points): from 27 s (light settings) to 63 s (spin-polarised) on 4 vCPUs (Intel Xeon), summing to 19 min.", "r²SCAN+U single point, 26 runs (spin-polarised): from 13 s (60 atoms, 16 k-points, light settings) to 62 s (30 atoms, 147 k-points) on 16 vCPUs (Intel Xeon), summing to 12 min.", "r²SCAN+U relaxation, 5 runs (spin-polarised): from 32 s (30 atoms, 32 k-points, 5 steps) to 42 s (30 atoms, 32 k-points, 6 steps) on 16 vCPUs (Intel Xeon), summing to 3.1 min.", "r²SCAN+U single point with band energies, 3 runs (30 atoms, 147 k-points, spin-polarised): from 27 s (bands at 29 k-points) to 76 s (bands at 49 k-points) on 16 vCPUs, summing to 2.8 min.", "Together these used 6.1 vCPU-hours."]}}